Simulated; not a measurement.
{"film": "amorphous In–Mg–Zn oxide (In:Mg:Zn = 3:1:2)", "defect": "one H in an oxygen vacancy", "series": "Single H atoms in oxygen vacancies in amorphous In–Mg–Zn oxide (In:Mg:Zn = 3:1:2), from site to site", "method": "Plane-wave PAW DFT in our DFT code, at the one k-point (¼, ¼, ¼) and at the film's own fixed lattice. r²SCAN found the structures, with the middle of a smooth cutoff at 330 eV in the searches and then at 540 eV. HSE06, DD-PBE0 and HISS are single points at those structures, at 510 eV. DD-PBE0 has 1/ε∞ = 0.265 of exact exchange, by the film's calculated ε∞, and HISS is a double range-separated hybrid. An even number of electrons was relaxed without spin, and then tested for a lower magnetic state in r²SCAN, but in the hybrids only at saddles with a narrow gap. \"HSE06, relaxed\" is no single point, but has each structure converged again in HSE06. At each charge DFT relaxed starting structures about the site, and for a full shell that stayed there a learned potential proposed more. The lowest form at the site was taken, which needn't be the lowest in the cell. Where hops were searched, it then settled, step by step, into any lower minimum that it reaches with its electrons kept, either over less than 0.2 eV or, if that minimum is no hop away, by a way no higher than its lowest hop. Values are for the settled form unless they say otherwise. Only forms with the H on metal were searched, and a hydroxyl beside trapped electrons may lie lower, as one did by 1.1 eV in r²SCAN in a cell of amorphous SnO₂. Further electrons count as the defect's if a metal within 4.2 Å of the H has a good share of them, so their trap may be a new bond beside it. Some starts at −1 moved metals, an O or the H by 1 to 3 Å to make room for one, and how fast such a form arises is unknown. The learned potential followed up only the first round of those starts, and only where that gave a new or lower form. A hop moves an O or H by over 1.5 Å to another site, or changes what an H is bonded to. It keeps any trapped electrons at every minimum and saddle on its way, and in r²SCAN has a barrier back of at least 0.15 eV. Its barrier is r²SCAN's highest saddle over the start, with no zero-point energy or correction for images. Where it has several, those within 0.1 eV of that one were tested too, and some lower ones, as where its prefactor is large. Its rate adds the waiting time over any of them that lengthens the wait by a quarter or more in some method. An untested one may still be the slowest. A rate is along that one way, and counts no time in any minimum but the start. A hop's end may fall further. A single hop may be undone, so these aren't the activation energies of diffusion. Climbing-image nudged elastic bands (NEBs) ran towards the likeliest neighbouring minima. A saddle was sought at each hump, and any that converged was relaxed down both sides, until saddles, or NEBs with no hump, joined the two ends, or a few rounds had run. The lowest hops found are given, with each sort of end in turn. Rates are from harmonic transition-state theory with quantum modes and no thermal expansion, times Skodje and Truhlar's tunnelling factor for a parabolic barrier. A prefactor is one saddle's rate divided by exp(−barrier/kT), so it includes the zero-point energy, which the barrier leaves out. Every method's rate has r²SCAN's prefactor, in which any other mode within 15 cm⁻¹ of zero counts as 15. The modes are the whole cell's, at the lower cutoff. Structures and charges are r²SCAN's. A metal counts as bonded to O and to H within 2.65 and 2.45 Å for In, 2.65 and 2.45 Å for Mg and 2.5 and 2.25 Å for Zn. A bond to O is broken or made if it passes that by 0.15 Å on both sides. Coordinates are in Å from the O, the vacant site, the H or the middle of two H.", "film's_making": "The film is modelled by 6 cubic and periodic cells of 162 atoms, with no surface and no hydrogen of their own. They're fully oxidised (In at +3, Mg at +2, Zn at +2), so no cation dopes them, and they have no carriers. A learned potential cooled each from a melt, at 30 K/ps from 1,900 to 700 K, at no pressure. Its cations began mixed at random, and cells so small can't show whether they would separate. 1 more of this film's cells was dropped for beginning to crystallise. r²SCAN relaxed the cells to zero pressure, though a cube keeps a shear stress, mostly of 1 to 2 GPa, and aged them: it put a vacancy (neutral, and +2) or a proton at each O, or a hydride beside each metal atom, relaxed, undid that and relaxed again, and kept forms that were over 0.04 eV lower with no O–O or metal–metal bond. A wider search can still find lower ones. A sputtered or ALD film isn't made so, and its structure may differ.", "known_errors": "A random sample of defects was repeated, across some tens of amorphous oxides of In or Sn with various other cations. At the same structures, 55 r²SCAN barriers differed in VASP by 0.04 eV (root mean square; 5% of their mean). Against the RPA at the same structures, 227 barriers differed by 14% of their mean in r²SCAN, 8% in HSE06, 7% in DD-PBE0 and 18% in HISS (root mean squares). On average r²SCAN's were 7% lower, and HISS's 7% higher. The following tests are of the same methods in amorphous In–Ga–Zn oxides, and not in this film. At 34 sites r²SCAN's search was repeated with twice the effort and another seed. Of their 50 lowest barriers, 37 stayed within 0.05 eV. The rest moved by a median of 24%, and three several-fold, mostly as the defect began in another form. At the full cutoff and with opposite finite differences, 12 hops' r²SCAN prefactors moved by 0.08 of a decade (root mean square; 20%), but the harmonic approximation itself wasn't tested. Converged again in cells eight times as large, in r²SCAN at the lower cutoff, 61 barriers moved by 0.10 eV (root mean square; 12% of their mean), and most where the defect rearranges the film widely. Nine more had saddles whose filled level lay over r²SCAN's conduction edge or within 0.3 eV of it, and at least four of those ionised. Even with their electrons kept at the defect, the nine fell by 25% on average (17% in HSE06 at those structures), and two by over 75%.", "lab_check": "Nothing that this method gives for defects in this film has been checked against measurements. Against six measured amorphous oxides with Sn or Mg, HSE06's gaps were on average 31% too narrow, and HISS's and DD-PBE0's 12 and 15% off (root mean squares). What follows is of the same method in oxides of In, Ga and Zn alone. We found no measured barrier or rate that is known to be this defect's, so these values are unchecked. Models of films' anneals and transistors' drift that were built on like calculations have missed their tests against measurements.", "cell": {"atoms": "In36 Mg12 Zn24 O90", "side_Å": 12.83, "film's_density_g/cm³": 5.93}, "site": "cell 4, site 116 (In2Mg), an O that was chosen at random, apart from its cell's others, but its defect then led to a lower form of the cell, in which it needn't be a typical one", "charges": [{"charge": "+1", "start": {"vacant_O_site_in_the_perfect_film": {"its_metals_(and_how_many_O_each_has)": "Mg at 1.99 Å (4 O), In at 2.06 Å (4 O), In at 2.19 Å (5 O)", "Bader_charge_e": -1.38, "electron's_potential_energy_over_the_mean_at_O_eV": 0.69}, "hydrogen_is": "H on metal", "hydrogen": [{"nearest_O_Å": 3.1, "its_metals": "In at 1.81 Å (3 O), Mg at 2.06 Å (3 O)", "Bader_charge_e": -0.53}]}, "search": "36 relaxations at neighbouring places, 25 NEBs and 24 saddles", "ionising": "It can give electrons to the conduction band, as it becomes a hydroxyl. In r²SCAN the lowest such way found has its top 1.70 eV over the start. That is only an upper bound, and has no rate, since the band lies well over its true edge at this k-point.", "hops": [{"hop": "from H on metal to a hydroxyl", "saddles_on_the_way": 1, "H_moves_Å": [2.32], "film's_change": {"furthest_move": "In by 0.34 Å"}, "saddle": {"its_unstable_mode_moves_most": "H", "hydrogen": [{"nearest_O_Å": 1.565, "its_metals": "In at 1.87 Å (3 O), Mg at 2.29 Å (3 O)", "Bader_charge_e": -0.15}], "atoms_within_3.5_Å_of_the_moving_H_xyz": "H 0.00 0.00 0.00; O -0.73 -0.74 -1.17; In 1.47 1.12 -0.26; Mg -0.03 -1.10 2.01; O 0.04 2.28 -1.40; In 0.81 -2.19 -1.37; O 2.12 -0.39 -1.65; O 0.73 -2.50 0.80; Mg -1.26 0.95 -2.25; O -1.98 -0.84 1.78; O -2.54 1.07 -0.70; In -2.62 -1.12 -0.22; In -1.57 2.82 -0.09", "imaginary_wavenumber_cm⁻¹": 1119}, "end": {"hydrogen_is": "a hydroxyl", "hydrogen": [{"nearest_O_Å": 0.979, "next_O_Å": 2.5, "between_those_O_Å": 2.61, "nearest_O's_metals": "Mg at 2.19 Å (5 O), In at 2.23 Å (6 O), In at 2.23 Å (6 O)", "Bader_charge_e": 0.5}], "trapped_electrons": {"of_the_highest_filled_level": "In with 3 O has 31% (and gains 1.00 e), Mg with 4 O has 7% (and gains 0.03 e)", "closest_of_those_metals": "In–Mg at 3.29 Å, against 3.53 in the perfect film"}}, "end_over_the_start_eV": {"r²SCAN": 0.02, "HSE06": 0.0, "DD-PBE0": 0.03, "HISS": 0.21, "HSE06, relaxed": -0.01}, "barrier_eV": {"r²SCAN": 1.14, "HSE06": 1.22, "DD-PBE0": 1.25, "HISS": 1.43, "HSE06, relaxed": 1.23}, "barrier's_range_across_methods": {"eV": 0.29, "percent_of_their_mean": 23}, "zero-point_change_eV": -0.04, "rates": {"100 °C": {"prefactor_THz": 40.0, "log10_of_the_rate_per_second": {"r²SCAN": -1.8, "HSE06": -2.9, "DD-PBE0": -3.3, "HISS": -5.7, "HSE06, relaxed": -2.9}, "range_in_decades": 4.0, "H's_rate_over_D's": 2.5}, "250 °C": {"prefactor_THz": 20.0, "log10_of_the_rate_per_second": {"r²SCAN": 2.3, "HSE06": 1.5, "DD-PBE0": 1.3, "HISS": -0.5, "HSE06, relaxed": 1.5}, "range_in_decades": 2.8, "H's_rate_over_D's": 1.8}, "400 °C": {"prefactor_THz": 16.0, "log10_of_the_rate_per_second": {"r²SCAN": 4.7, "HSE06": 4.0, "DD-PBE0": 3.8, "HISS": 2.5, "HSE06, relaxed": 4.0}, "range_in_decades": 2.2, "H's_rate_over_D's": 1.6}}}, {"hop": "from H on metal to a hydroxyl", "saddles_on_the_way": 1, "H_moves_Å": [2.35], "film's_change": {"furthest_move": "In by 0.52 Å", "move_over_0.5_Å": "1 In", "bonds_made": "1 In–O"}, "saddle": {"its_unstable_mode_moves_most": "H", "hydrogen": [{"nearest_O_Å": 1.492, "its_metals": "In at 2.08 Å (3 O), Mg at 2.17 Å (4 O)", "Bader_charge_e": -0.08}], "atoms_within_3.5_Å_of_the_moving_H_xyz": "H 0.00 0.00 0.00; O 0.63 -1.05 0.85; In -0.36 1.19 -1.67; Mg -1.94 -0.88 0.41; O -1.16 -2.26 -0.81; Mg 2.08 -0.22 1.90; O 1.17 1.66 1.97; In 1.06 -2.60 -0.58; O 1.44 2.30 -1.45; Zn 2.30 2.05 0.30; O -1.85 -1.31 2.28; O 0.24 -0.15 -3.23; Zn -0.51 1.87 2.83", "imaginary_wavenumber_cm⁻¹": 1253}, "end": {"hydrogen_is": "a hydroxyl", "hydrogen": [{"nearest_O_Å": 0.974, "next_O_Å": 2.62, "between_those_O_Å": 2.82, "nearest_O's_metals": "Mg at 1.98 Å (5 O), In at 2.33 Å (6 O), In at 2.34 Å (5 O)", "Bader_charge_e": 0.52}], "trapped_electrons": {"of_the_highest_filled_level": "In with 3 O has 31% (and gains 1.02 e), Mg with 3 O has 8% (and gains 0.04 e)", "closest_of_those_metals": "In–Mg at 3.24 Å, against 3.53 in the perfect film"}}, "end_over_the_start_eV": {"r²SCAN": 0.06, "HSE06": 0.0, "DD-PBE0": 0.02, "HISS": 0.15, "HSE06, relaxed": 0.0}, "barrier_eV": {"r²SCAN": 1.19, "HSE06": 1.26, "DD-PBE0": 1.29, "HISS": 1.5, "HSE06, relaxed": 1.26}, "barrier's_range_across_methods": {"eV": 0.31, "percent_of_their_mean": 24}, "zero-point_change_eV": -0.07, "rates": {"100 °C": {"prefactor_THz": 480.0, "log10_of_the_rate_per_second": {"r²SCAN": -1.4, "HSE06": -2.3, "DD-PBE0": -2.7, "HISS": -5.6, "HSE06, relaxed": -2.3}, "range_in_decades": 4.2, "H's_rate_over_D's": 3.5}, "250 °C": {"prefactor_THz": 170.0, "log10_of_the_rate_per_second": {"r²SCAN": 2.7, "HSE06": 2.1, "DD-PBE0": 1.8, "HISS": -0.2, "HSE06, relaxed": 2.1}, "range_in_decades": 3.0, "H's_rate_over_D's": 2.1}, "400 °C": {"prefactor_THz": 110.0, "log10_of_the_rate_per_second": {"r²SCAN": 5.1, "HSE06": 4.6, "DD-PBE0": 4.4, "HISS": 2.8, "HSE06, relaxed": 4.6}, "range_in_decades": 2.3, "H's_rate_over_D's": 1.8}}}, {"hop": "H moves among the metals", "saddles_on_the_way": 2, "H_moves_Å": [3.75], "film's_change": {"furthest_move": "In by 0.82 Å", "move_over_0.5_Å": "1 In and 1 O", "bonds_broken": "1 Zn–O", "bonds_made": "2 In–O"}, "saddle": {"its_unstable_mode_moves_most": "H", "hydrogen": [{"nearest_O_Å": 2.413, "its_metals": "In at 1.89 Å (4 O), Zn at 2.07 Å (5 O)", "Bader_charge_e": -0.43}], "atoms_within_3.5_Å_of_the_moving_H_xyz": "H 0.00 0.00 0.00; In -1.74 0.73 -0.03; Zn 1.07 0.96 -1.49; O -0.88 1.09 -1.97; Zn 2.02 -1.35 -0.35; O 1.01 -1.90 1.31; O -1.39 0.16 2.12; Zn -0.11 1.86 2.06; Zn -0.65 -1.61 2.18; O 1.36 -1.12 -2.24; O 2.88 0.42 -0.54; O -1.36 2.64 0.87; O 1.69 1.19 2.32; O 1.45 2.90 -0.33; Zn 1.91 -0.71 2.58; Zn 2.75 1.79 0.74", "imaginary_wavenumber_cm⁻¹": 98}, "end": {"hydrogen_is": "H on metal", "hydrogen": [{"nearest_O_Å": 2.556, "its_metals": "Zn at 1.62 Å (4 O), Zn at 1.96 Å (4 O)", "Bader_charge_e": -0.43}]}, "end_over_the_start_eV": {"r²SCAN": 1.3, "HSE06": 1.36, "DD-PBE0": 1.36, "HISS": 1.42}, "barrier_eV": {"r²SCAN": 1.68, "HSE06": 1.72, "DD-PBE0": 1.71, "HISS": 1.77}, "barrier's_range_across_methods": {"eV": 0.09, "percent_of_their_mean": 5}, "zero-point_change_eV": -0.02, "rates": {"100 °C": {"prefactor_THz": 140.0, "log10_of_the_rate_per_second": {"r²SCAN": -8.5, "HSE06": -9.0, "DD-PBE0": -9.0, "HISS": -9.8}, "range_in_decades": 1.3, "H's_rate_over_D's": 1.2}, "250 °C": {"prefactor_THz": 150.0, "log10_of_the_rate_per_second": {"r²SCAN": -2.0, "HSE06": -2.4, "DD-PBE0": -2.3, "HISS": -2.9}, "range_in_decades": 0.9, "H's_rate_over_D's": 1.2}, "400 °C": {"prefactor_THz": 150.0, "log10_of_the_rate_per_second": {"r²SCAN": 1.6, "HSE06": 1.3, "DD-PBE0": 1.3, "HISS": 0.9}, "range_in_decades": 0.7, "H's_rate_over_D's": 1.1}}, "notes": ["At the saddle, relaxing in HSE06 led to another structure, with a move of 0.9 Å, so that has no value.", "At the end, relaxing in HSE06 led to another structure, with a move of 1.0 Å, so that has no value."]}]}], "note_on_the_runs": "A run of rough relaxations has up to four, with the time of all and the steps of the longest.", "run_times": ["rough r²SCAN relaxations of a search, in our DFT code, 67 runs (162 atoms): 381 to 2,237 s each on 4 vCPUs (AMD EPYC, Intel Xeon).", "rough r²SCAN bands, with their saddles and descents, in our DFT code, 131 runs (162 atoms): 139 to 8,791 s each on 4 vCPUs (AMD EPYC, Intel Xeon).", "r²SCAN saddle search and single point, in our DFT code, 4 runs (162 atoms): 271 to 429 s each on 8 vCPUs (AMD EPYC, Intel Xeon).", "single points in HSE06, DD-PBE0, HISS, with the search for lower states, in our DFT code, 6 runs (162 atoms): 41 to 45 s each on one H100.", "HSE06 saddle search and single point, in our DFT code, 3 runs (162 atoms): 31 to 55 s each on one H100.", "r²SCAN relaxation and single point, in our DFT code, 3 runs (162 atoms): 193 to 275 s each on 8 vCPUs (AMD EPYC, Intel Xeon).", "HSE06 relaxation and single point, in our DFT code, 3 runs (162 atoms): 24 to 27 s each on one H100.", "the whole cell's rough r²SCAN force constants, by finite differences, in our DFT code, 4 runs (162 atoms): 193 to 221 s each on one H100."]}